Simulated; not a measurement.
{"film": "NiAl", "face": "NiAl(110)", "precursor": "NiCl2", "co_reactants": ["Al(C2H5)3"], "about": "A calculated cycle of thermal atomic layer deposition (ALD), in growth on one face of the film itself, so it says nothing of nucleation on another material. Its values are calculated, and use a measurement only where they say so. The precursor and the process may never have been tried, and volatility wasn't calculated. * marks an adsorbed species, (g) a gas and (s) a solid. Formulas show which atoms are joined, and no multiple bonds.", "caveat": "In rev-vdW-DF2's tests of this slab with Cl, CO and an adatom, a finer k-mesh than the energies' moved an energy of adsorption by up to 0.02 eV (1.2%), a wider cell (where the site was the same) by 0.01 eV (1.1%), and more held layers by 0.04 eV (2.9%), where the percentages are of those energies' mean size.", "series": ["Thermal ALD on NiAl(110) with Al(C2H5)3, in which the metal's precursor changes", "Thermal ALD on NiAl(110) from NiCl2, in which the co-reactant changes", "Thermal ALD from NiCl2 and Al(C2H5)3, in which the film or its face changes"], "conditions": "NiCl2 at 10 Pa for 2 s, then Al(C2H5)3 at 100 Pa for 10 s, each followed by 5 s in vacuum. Single NiCl2 units are in equilibrium with larger molecules, which are taken to land as such units with no barrier. Single Al(C2H5)3 units are in equilibrium with larger molecules, which are taken to land as such units with no barrier.", "method": {"slab": "The slab was cut from the crystal at rev-vdW-DF2's lattice (a = 2.881 Å), and is 6.2 Å thick, with its lowest 50% of atoms held and Al and Ni outermost. In rev-vdW-DF2 it had the lowest surface energy of 8 endings of 5 low-index faces that aren't polar, each in its smallest cell, at chemical potentials midway between those of the film's equilibria with its two neighbouring solids.", "dft": "Plane-wave PAW DFT in our DFT code. Each adsorbed fragment and each step was calculated alone on a slab about 11 to 14 Å wide. Learned potentials proposed poses and paths, and rev-vdW-DF2 gave the structures and the adsorbates' harmonic vibrations. r²SCAN+rVV10, optB88-vdW and RPBE are single points on those. optB88-vdW is close kin to rev-vdW-DF2, so their agreement shows little. RPBE has no dispersion, and can leave a molecule unbound on those structures, which acts as a false barrier to its landing, so its kinetics means little for bulky precursors.", "network": "The steps were listed by rule: the loss of each ligand, the scissions of small fragments, chosen transfers of H and of ligands, and the ways to volatile products. A step outside that list may be faster. A metal complex or silane that any of our cycles doses is taken only in the pose in which it lands, even where a step makes it on the face. Some have a form that is lower by 0.2 to about 2 eV, so such a step can be far too slow. No step here joins C* to C2*, which can matter. The co-reactant by itself runs on all this cycle's steps, which depend on the precursor's ligands, so its own deposit, and whether growth counts as self-limited, can differ greatly between cycles on one face.", "rates": "Harmonic transition-state theory, on the adsorbates' own modes less a saddle's lowest, with those under 50 cm⁻¹ raised to that, and ideal gases with their full entropy. There's no tunnelling, and equivalent paths count once. Diffusion and a molecule's landing in its adsorbed state are assumed to have no barrier. An atom joins or leaves a solid, with no barrier, as a bare adatom. On a flat face a lone one usually lies well above the solid, so the last ligand may leave more easily at a real step or island. A metal atom can also do so with one of the face's O, as at a kink, and in a further run with one halogen. Either can give etching, which may or may not be real. Where DFT's layers of a compound film's own elements, or of Al or Zn, gather into islands, atoms also pass straight between those and the solids, which can speed etching as well as growth, though a step's values are a lone adatom's. Other atoms first have to leave theirs.", "simulation": "Our own mean-field rate equations, with 15 sites a nm² and nothing fitted to measurements, ran from the clean face for up to 100 cycles. Residues can go on building up for thousands, so even a growth that isn't marked as still changing may later fall, or stop. By-products never return, one with a metal, Si or B but no C or H leaves no faster than its vapour pressure in that functional allows (where it isn't also a reactant, and the calculated solids and 100 Pa of O2 can make it up; RPBE's is often many powers of ten above the others', and can give false etching), and the face keeps its structure. In a cycle, residues stay on top and block the face, and a solid that their chemical potentials favour is only noted. The precursor was also run by itself, on the steps that all its cycles on this face share, and once more with its metal's carbides, nitrides, oxides and phosphides free to grow and one atomic layer of the film within reach. Any carbon of its own can also become graphite, with no barrier, in a third such run, and in no other. In those three its own O, and its N except on a nitride, are crowded as its other fragments are. No other solid has a surface of its own, so the model can miss the growth of an oxide that ends a real window. The cycles ended sooner only where they repeated exactly, or were very slow to integrate. Any others are marked as still changing if their deposit varied by over 5% plus 0.005 atoms a nm² in the last 30, unless they swing. A swing's mean can depend on the time steps. The metal and each calculated compound of the film's two elements can grow, with no barrier to nucleation or to mixing, though a bare metal atom reaches a compound only through its pure solid, and one atomic layer of the earlier film can react in each cycle, or in the whole of a reactant's run by itself. Many windows rest on that depth. Bare foreign adatoms that are under 1e-20 a site name no solid, unless the face also holds islands of them, or bare carbon chains.", "crowding": "A fragment's binding weakens as in DFT's layers of it, or of one with the same two or more atoms other than H, and steeply beyond the densest, which a small cell can make too sharp for a large ligand. Any other, and NH3, is raised by the layer's spreading pressure times its van der Waals footprint, and if it's volatile by at most its binding. Any attraction in DFT's layers is left out, unless single atoms gather into islands. A gas with a calculated vapour pressure counts as volatile above 1e-4 Pa, a sharp switch that can itself start or stop the growth. Only this cycle's own layers lend their curves, so another cycle on this face may crowd the same fragment differently. A molecule that may lie on top of the layer takes almost no room, so one that evaporates slowly can pile up past a layer. A metal complex's saddle is raised as its reactants are, and any other by the mean of its two sides. There are no hydrogen bonds between unlike species, so NH3 and H2O are hindered too much. In 5678 of our rev-vdW-DF2 calculations of a fragment or a saddle in a layer of another, made after this rule was chosen, the mean rise was 0.52 eV, and 0.80 eV by this rule, whose mean error was 0.50 eV (77% of the rises' mean size). 40% of those layers were of O, CO, Cl or F, and 75% on pure metals. A full layer can jam, since a step's products need their whole size in it, which can give a false lack of growth. Growth can be very sensitive to those sizes: making one residue 7% smaller cut one cycle's a hundredfold, and giving fragments that differ only in H their own sizes, in place of one, moved some onsets by over 200 K, in several functionals alike. The model also assumes that H crowds only H, that bare metal atoms crowd only each other, that a co-reactant's own O, N, halogen, Si, B, Al or Zn species crowd only each other (but for O beside a halide or oxide precursor), and that all the rest crowd each other. In DFT's layers those groups do crowd each other. The assumption stands in for a real layer's defects and for reactions on top of it, so the groups' amounts can add up to more than a real face holds. One further run has a single group."}, "checks_against_measurements": ["This model missed our pass mark against published processes (70% of each outcome right, and temperatures within 50 K, better than guessing their median and 75% in order). So did an earlier version, whose cases guided its changes. It ran at its own doses, on flat faces, and is fitted to no case, but wasn't built blind to any. Growth counted, self-limited or not, at any temperature that the paper tried, unless one foreign solid stayed favoured. The figures are rev-vdW-DF2's. Its new cases are too few for a pass. Of 6 processes that grew the metal, it grew it in 3, but all of those are just old cases with one more dose. In 6 that grew an oxide or a nitride, it grew no metal, but nothing else either. For 7 precursors, its temperatures of decomposition were a mean 219 K from the published ones (42% of the absolute temperature; +162 K with its sign), or 120 K (23%; +40 K) if their carbon can become graphite, against 85 K for guessing their median. Many of the published ones are only upper bounds, and one is disputed. On the old cases, which are no test of the changes, it grew the metal in 19 of the 24 that did (RPBE in 4, and rev-vdW-DF2 in 2 if every adsorbate crowds every other), and wrongly in 3 of the 11 that didn't. It was off by 78 K (16%; +58 K) in 18 lowest reported temperatures of growth, against 47 K for guessing, and by 267 K (50%; +255 K) in 8 of decomposition, or 126 K (24%; +37 K) with graphite, against 86 K. Temperatures outside 50 to 650 °C count as those ends, and without graphite 9 of the 15 precursors didn't decompose below 650 °C. Most of the processes that grew the metal burn the ligands of Ru, Rh or Ir, and none confirms the model's growth from a chloride, or of a silicide or an aluminide.", "Against the tabulated enthalpies of 26 whole reactions of 12 precursors (halides, carbonyls and RuO₄), for each molecule of precursor, the mean absolute error was 1.57 eV (47% of the mean size) in rev-vdW-DF2, 1.59 (47%) in r²SCAN+rVV10, 1.94 (57%) in optB88-vdW and 1.76 (52%) in RPBE. Every one was too far uphill in every method, so the methods' spread doesn't show this error. VASP repeated three of them in all but RPBE, and was a further 0.05 to 0.36 eV uphill (2% to 13% of the error). In rev-vdW-DF2, 93 differences between them of over 0.3 eV (5.1 on average) were 15% off, and 95% had the right sign. So rev-vdW-DF2 missed our pass mark (0.5 eV and 15%). For 3 that burn two precursors' ligands, the mean absolute error was 5.53 eV (8.9% of the mean size) in rev-vdW-DF2, 4.46 (7.1%) in r²SCAN+rVV10, 5.67 (9.1%) in optB88-vdW and 4.88 (7.8%) in RPBE. So rev-vdW-DF2 missed our pass mark (the same).", "Against 15 barriers of small molecules on Ru, Rh, Ir and NiAl, derived from measurements (three are those of functionals that match molecular beams, one of them RPBE), the mean absolute error was 0.41 eV (46% of the mean size) in rev-vdW-DF2, 0.50 (55%) in r²SCAN+rVV10, 0.35 (39%) in optB88-vdW and 0.16 (18%) in RPBE. On average rev-vdW-DF2 put the 7 from the gas 0.56 eV (77%) too low, the 5 splittings on the surface 0.29 eV (31%) too low and the 3 recombinations 0.28 eV (22%) too high. In rev-vdW-DF2, 29 differences between them of over 0.2 eV (0.87 on average) were 58% off, and 86% had the right sign. So rev-vdW-DF2 missed our pass mark (0.2 eV and 25%, with differences under 50% off and 85% right in sign). RPBE met it. Trends between faces are barely tested. No measured case had a halogen, a precursor or a large ligand, or was on Mo or a silicide.", "Against 9 binding energies of H, O and small molecules on Ru, Rh and Ir, derived from measurements, the mean absolute error was 0.33 eV (29% of the mean size) in rev-vdW-DF2, 0.49 (43%) in r²SCAN+rVV10, 0.33 (29%) in optB88-vdW and 0.29 (25%) in RPBE. In rev-vdW-DF2, all of them were too strong. RPBE's error is mostly that of NH₃ and two alkanes, which it binds too weakly or not at all. In rev-vdW-DF2, 7 differences between them of over 0.2 eV (0.61 on average) were 25% off, and 100% had the right sign. So rev-vdW-DF2 missed our pass mark (0.2 eV and 25%, with differences under 50% off and 85% right in sign). Trends between faces are barely tested. No measured case had a halogen, a precursor or a large ligand, or was on Mo or a compound."], "this_network": {"fragments": 37, "steps": {"with a saddle": 51, "with no saddle on their lowest proposed path": 2, "with an estimated top": 4, "dropped, since a fragment of theirs falls apart by itself": 1}, "layers": 11}, "how_steps_are_given": "Each functional's list is the reaction energy and the barrier (electronic, in eV), and log10 of the rate constant per second at 200, 300 and 400 °C. All are for the bare face, and count from reactants that lie apart, so crowding changes them. A rate is the constant times each reactant's coverage, and a landing's is for one site at its dose's pressure. The bonds and the prefactor are rev-vdW-DF2's, and the prefactor goes with the electronic barrier at 300 °C. The lists of fastest steps rank only scissions, chosen transfers and desorption, and not additions or most other reverse steps, which may be faster.", "cycle": {"simulation": "rev-vdW-DF2's at 225 °C", "outcome": "self-limited growth, off the film's composition, with solid C favoured", "its last cycle's balance for each Ni atom, to two figures, without traces but with side reactions, which an endless supply of gas can make huge": "1.5 Al(C2H5)3(g) + 0.28 [NiCl2]2(g) + 0.45 NiCl2(g) → 0.15 Ni3Al(s) + 0.56 Ni(s) + 0.84 Al(C2H5)2Cl(g) + 0.4 Al(C2H5)Cl2(g) + 0.12 AlCl3(g) + 1.5 C2H4(g) + 0.49 C2H6(g) + 0.45 C2H2(g) + 1.2 H2(g)", "route": "One closed route along that cycle's net flows, for one unit of Ni. Others run beside it, so its net reaction needn't be the balance.", "net": {"reaction": "Al(C2H5)3(g) + 1/2 [NiCl2]2(g) → Ni(s) + Al(C2H5)Cl2(g) + C2H4(g) + C2H6(g)", "electronic energy, and free energy at 200, 300 and 400 °C with each gas at 1 bar, in eV": {"rev-vdW-DF2": [-2.98, -3.81, -3.97, -4.12], "r²SCAN+rVV10": [-2.64, -3.47, -3.63, -3.79], "optB88-vdW": [-2.92, -3.75, -3.91, -4.07], "RPBE": [-2.83, -3.66, -3.82, -3.97]}, "agreement": "The functionals agree on the sign at 300 °C, where they differ by up to 0.34 eV, or 9% of its mean size.", "by_other_methods": {"about": "Enthalpy at 298 K, partly from measurement. The gases and the solid's free atoms are in each method, in Gaussians, with rev-vdW-DF2's vibrations. The atoms condense by their elements' measured enthalpies of sublimation (CRC Handbook, 2000), and a compound forms from its elements in rev-vdW-DF2. It has no spin–orbit coupling, whose lowering of a heavy atom would put deposition further downhill. No rate or simulation uses it. Against the tabulated enthalpies of 12 reductions of gaseous halides and oxides by H₂, the mean absolute error was 0.46 eV (20% of the mean size) in ωB97M-V, 0.55 (23%) in ωB97M(2) and 0.35 (15%) in CCSD(T). So ωB97M-V missed our pass mark (0.5 eV and 15%). On the 26 reactions by which the slabs' methods were checked, the mean absolute error was 0.72 eV (21% of the mean size) in ωB97M-V, 0.85 (25%) in ωB97M(2) and 0.32 (9.4%) in CCSD(T). On the 3 that burn ligands, the mean absolute error was 1.68 eV (2.7% of the mean size) in ωB97M-V, 1.68 (2.7%) in ωB97M(2) and 0.32 (2.1%) in CCSD(T) (on the 1 that gave a value). No scored case had Rh or Ir. The double hybrid ωB97M(2) can break down on Ni and Co complexes: it gives 4.0 eV for Ni(CO)4 → Ni + 4 CO, over twice CCSD(T)'s 1.9. No scored case had Co.", "enthalpy_at_25_°C_eV": {"ωB97M-V": -2.68, "ωB97M(2)": -2.48}}}, "doses": [{"dose": "NiCl2", "sum": "1/2 [NiCl2]2(g) + Al(C2H5)* → Ni(s) + Al(C2H5)Cl2(g)", "steps": [{"step": "[NiCl2]2(g) → 2 NiCl2*", "times": "1/2", "rev-vdW-DF2": [-5.11, 0.0, 3.5, 2.4, 1.1], "r²SCAN+rVV10": [0.0], "optB88-vdW": [-5.13, 0.0, 3.4, 2.2, 0.9], "RPBE": [-3.34, 0.0, 0.0, -1.1, -2.0]}, {"step": "NiCl2* → NiCl* + Cl*", "rev-vdW-DF2": [0.14, 0.23, 9.8, 10.2, 10.5], "r²SCAN+rVV10": [0.11, 0.2, 10.1, 10.4, 10.7], "optB88-vdW": [0.15, 0.23, 9.8, 10.2, 10.5], "RPBE": [0.25, 0.37, 8.3, 9.0, 9.5], "bonds_at_the_saddle": "Ni–Cl 2.93 Å", "log10_prefactor": 12.2}, {"step": "NiCl* → Ni* + Cl*", "rev-vdW-DF2": [0.4, 0.44, 8.0, 8.8, 9.4], "r²SCAN+rVV10": [0.41, 0.49, 7.5, 8.4, 9.0], "optB88-vdW": [0.42, 0.44, 8.0, 8.8, 9.4], "RPBE": [0.51, 0.51, 7.4, 8.3, 9.0], "bonds_at_the_saddle": "Ni–Cl 3.06 Å", "log10_prefactor": 12.7}, {"step": "Al(C2H5)* + Cl* → Al(C2H5)Cl*", "note": "Its lowest proposed path had no saddle. Any further barrier is the height of a pose on that path over the lowest one.", "rev-vdW-DF2": [-0.43, 0.01, 13.0, 13.1, 13.1], "r²SCAN+rVV10": [-0.35, 0.04, 13.0, 13.1, 13.1], "optB88-vdW": [-0.49, 0.0, 13.0, 13.1, 13.1], "RPBE": [-0.46, 0.01, 13.0, 13.1, 13.1], "log10_prefactor": 13.1}, {"step": "Al(C2H5)Cl* + Cl* → Al(C2H5)Cl2*", "rev-vdW-DF2": [-0.3, 0.08, 11.7, 11.9, 12.0], "r²SCAN+rVV10": [-0.18, 0.13, 11.1, 11.4, 11.6], "optB88-vdW": [-0.38, 0.05, 12.0, 12.1, 12.2], "RPBE": [-0.38, 0.04, 12.1, 12.2, 12.2], "bonds_at_the_saddle": "Al–Cl 3.54 Å", "log10_prefactor": 12.5}, {"step": "Al(C2H5)Cl2* → Al(C2H5)Cl2(g)", "rev-vdW-DF2": [1.64, 1.64, 0.6, 3.5, 5.5], "r²SCAN+rVV10": [1.78, 1.78, -0.9, 2.2, 4.4], "optB88-vdW": [1.7, 1.7, 0.0, 3.0, 5.0], "RPBE": [0.59, 0.59, 11.7, 12.7, 13.1], "log10_prefactor": 17.9}, {"step": "Ni* → Ni(s)", "reaction_energy_eV": {"rev-vdW-DF2": -0.96, "r²SCAN+rVV10": -1.2, "optB88-vdW": -0.92, "RPBE": -0.87}}]}, {"dose": "Al(C2H5)3", "sum": "Al(C2H5)3(g) → Al(C2H5)* + C2H4(g) + C2H6(g)", "steps": [{"step": "Al(C2H5)3(g) → Al(C2H5)3*", "rev-vdW-DF2": [-1.2, 0.0, 4.9, 4.8, 4.8], "r²SCAN+rVV10": [-1.37, 0.0, 4.9, 4.8, 4.8], "optB88-vdW": [-1.25, 0.0, 4.9, 4.8, 4.8], "RPBE": [0.16, 0.16, -3.0, -2.5, -2.1]}, {"step": "Al(C2H5)3* → Al(C2H5)2* + C2H5*", "rev-vdW-DF2": [-0.11, 11.1, 11.5, 11.8], "r²SCAN+rVV10": [-0.06, 0.19, 11.3, 11.7, 11.9], "optB88-vdW": [-0.11, 0.27, 10.5, 11.0, 11.3], "RPBE": [-0.32, 10.6, 11.1, 11.4], "bonds_at_the_saddle": "Al–C 3.17 Å", "log10_prefactor": 13.4}, {"step": "Al(C2H5)2* → Al(C2H5)* + C2H5*", "rev-vdW-DF2": [0.32, 0.43, 7.0, 7.8, 8.3], "r²SCAN+rVV10": [0.33, 0.35, 7.9, 8.5, 8.9], "optB88-vdW": [0.32, 0.47, 6.6, 7.4, 8.0], "RPBE": [0.27, 0.61, 5.0, 6.1, 6.9], "bonds_at_the_saddle": "Al–C 3.11 Å", "log10_prefactor": 11.5}, {"step": "C2H5* → C2H4* + H*", "rev-vdW-DF2": [0.06, 0.78, 5.2, 6.5, 7.3], "r²SCAN+rVV10": [-0.15, 0.64, 6.7, 7.7, 8.4], "optB88-vdW": [0.21, 0.94, 3.5, 5.0, 6.1], "RPBE": [0.27, 0.94, 3.5, 5.0, 6.1], "bonds_at_the_saddle": "C–H 1.50 Å", "log10_prefactor": 13.3}, {"step": "C2H5* + H* → C2H6*", "rev-vdW-DF2": [-0.67, 0.64, 6.1, 7.3, 8.2], "r²SCAN+rVV10": [-0.62, 0.62, 6.3, 7.5, 8.3], "optB88-vdW": [-0.7, 0.72, 5.2, 6.6, 7.5], "RPBE": [-0.99, 0.67, 5.8, 7.1, 8.0], "bonds_at_the_saddle": "C–H 1.65 Å", "log10_prefactor": 12.9}, {"step": "C2H4* → C2H4(g)", "rev-vdW-DF2": [0.49, 0.49, 11.4, 12.1, 12.6], "r²SCAN+rVV10": [0.65, 0.65, 9.7, 10.7, 11.4], "optB88-vdW": [0.44, 0.44, 12.0, 12.6, 13.0], "RPBE": [-0.11, 0.0, 13.0, 13.1, 13.1], "log10_prefactor": 16.5}, {"step": "C2H6* → C2H6(g)", "rev-vdW-DF2": [0.19, 0.19, 12.1, 12.3, 12.4], "r²SCAN+rVV10": [0.21, 0.21, 12.0, 12.2, 12.3], "optB88-vdW": [0.25, 0.25, 11.5, 11.8, 12.0], "RPBE": [-0.1, 0.0, 13.0, 13.1, 13.1], "log10_prefactor": 14.0}]}]}, "competing_reactions": {"fastest_steps_of_each_reactant_and_ligand": {"NiCl2*": [{"step": "NiCl2* + Al* → AlCl* + NiCl*", "rev-vdW-DF2": [-0.94, 0.08, 11.6, 11.8, 11.9], "r²SCAN+rVV10": [-1.09, 0.04, 12.0, 12.1, 12.1], "optB88-vdW": [-0.95, 0.1, 11.5, 11.6, 11.8], "RPBE": [-1.18, 0.12, 11.1, 11.4, 11.5], "bonds_at_the_saddle": "Ni–Cl 2.19 Å, Cl–Al 3.24 Å", "log10_prefactor": 12.5}, {"step": "NiCl2* → NiCl* + Cl*", "values": "as above"}, {"step": "Al(C2H5)2* + NiCl2* → Al(C2H5)2Cl* + NiCl*", "note": "Its top is the highest of several saddles.", "rev-vdW-DF2": [-0.03, 9.1, 9.5, 9.9], "r²SCAN+rVV10": [0.06, 0.41, 7.5, 8.2, 8.7], "optB88-vdW": [-0.11, 0.16, 10.1, 10.3, 10.5], "RPBE": [0.01, 0.53, 6.1, 7.1, 7.8], "bonds_at_the_saddle": "Ni–Cl 3.89 Å, Al–Cl 2.35 Å", "log10_prefactor": 11.8}, {"step": "NiCl2* → NiCl2(g)", "rev-vdW-DF2": [3.1, 3.1, -15.6, -10.0, -6.1], "r²SCAN+rVV10": [2.76, 2.76, -12.1, -7.1], "optB88-vdW": [3.09, 3.09, -15.6, -10.0, -6.1], "RPBE": [2.0, 2.0, -4.0, -0.4, 2.1], "log10_prefactor": 17.2}], "Al(C2H5)3*": [{"step": "Al(C2H5)3* → Al(C2H5)2* + C2H5*", "values": "as above"}, {"step": "Al(C2H5)3* → Al(C2H5)3(g)", "rev-vdW-DF2": [1.2, 1.2, 6.4, 8.5, 9.9], "r²SCAN+rVV10": [1.37, 1.37, 4.5, 6.9, 8.6], "optB88-vdW": [1.25, 1.25, 5.8, 8.0, 9.5], "RPBE": [-0.16, 0.0, 13.0, 13.1, 13.1], "log10_prefactor": 19.0}, {"step": "Al(C2H5)3* + NiCl2* → Al(C2H5)3Cl* + NiCl*", "note": "Its top is the highest of several saddles.", "rev-vdW-DF2": [0.31, 0.89, 4.7, 6.4, 7.6], "r²SCAN+rVV10": [0.43, 1.03, 3.2, 5.1, 6.5], "optB88-vdW": [0.18, 0.84, 5.2, 6.8, 7.9], "RPBE": [0.12, 0.58, 7.9, 9.0, 9.8], "bonds_at_the_saddle": "Ni–Cl 2.17 Å, Al–Cl 3.67 Å", "log10_prefactor": 14.2}], "C2H5*": [{"step": "C2H5* → CH3CH* + H*", "rev-vdW-DF2": [0.35, 0.78, 5.6, 6.9, 7.7], "r²SCAN+rVV10": [0.12, 0.67, 6.9, 7.9, 8.6], "optB88-vdW": [0.5, 0.88, 4.5, 5.9, 6.9], "RPBE": [0.62, 1.0, 3.3, 5.0, 6.1], "bonds_at_the_saddle": "C–H 1.88 Å", "log10_prefactor": 13.7}, {"step": "C2H5* → C2H4* + H*", "values": "as above"}, {"step": "C2H5* → CH2* + CH3*", "rev-vdW-DF2": [0.75, -1.8, 0.6, 2.4], "r²SCAN+rVV10": [0.45, 1.27, -0.5, 1.7, 3.3], "optB88-vdW": [0.91, 1.53, -3.2, -0.5], "RPBE": [1.13, 1.62, -4.2, -1.3, 0.7], "bonds_at_the_saddle": "C–C 2.12 Å", "log10_prefactor": 12.9}]}, "the_precursor_alone": {"about": "One dose and purge of the precursor on the clean face at 400 °C, in rev-vdW-DF2's simulation.", "gases_given_off_less_taken_up_per_nm2": {"NiCl2(g)": -9.7, "AlCl3(g)": 3.2, "Cl2(g)": 0.91, "[NiCl2]2(g)": -0.03}, "left_on_each_nm2": {"Cl*": 8.1, "Ni*": 1.6}, "doubt": "For its gases to leave at 400 °C, the model's crowding has to weaken their binding: Cl2's by at least 1.6 eV. On a real face they may stay, or react in another way.", "one_of_its_routes": "NiCl2(g) → Ni(s) + 2 Cl*", "steps": [{"step": "NiCl2(g) → NiCl2*", "rev-vdW-DF2": [-3.1, 0.0, 3.4, 3.8, 3.8], "r²SCAN+rVV10": [-2.76, 0.0, 3.2, 3.8, 3.8], "optB88-vdW": [-3.09, 0.0, 3.5, 3.8, 3.8], "RPBE": [-2.0, 0.0, 3.9, 3.8, 3.8]}, {"step": "NiCl2* → NiCl* + Cl*", "values": "as above"}, {"step": "NiCl* → Ni* + Cl*", "values": "as above"}, {"step": "Ni* → Ni(s)", "values": "as above"}]}, "by_thermodynamics": {"about": "Each reactant's most favourable overall reaction by itself or with the film, whatever its rate, among the calculated solids and this network's gases, by rev-vdW-DF2's free energy at 300 °C.", "NiCl2": {"reaction": "19/6 NiAl(s) + NiCl2(g) → 5/6 Ni5Al3(s) + 2/3 AlCl3(s)", "electronic energy, and free energy at 200, 300 and 400 °C with each gas at 1 bar, in eV": {"rev-vdW-DF2": [-3.9, -2.82, -2.61, -2.4], "r²SCAN+rVV10": [-3.54, -2.46, -2.25, -2.04], "optB88-vdW": [-4.05, -2.97, -2.76, -2.55], "RPBE": [-2.56, -1.48, -1.27, -1.06]}, "agreement": "The functionals agree on the sign at 300 °C, where they differ by up to 1.49 eV, or 67% of its mean size."}, "Al(C2H5)3": {"reaction": "2 NiAl(s) + Al(C2H5)3(g) → Ni2Al3(s) + 9/4 C(s) + 15/4 CH4(g)", "electronic energy, and free energy at 200, 300 and 400 °C with each gas at 1 bar, in eV": {"rev-vdW-DF2": [-2.68, -4.12, -4.39, -4.65], "r²SCAN+rVV10": [-2.75, -4.18, -4.45, -4.71], "optB88-vdW": [-2.64, -4.08, -4.34, -4.6], "RPBE": [-2.52, -3.95, -4.22, -4.48]}, "agreement": "The functionals agree on the sign at 300 °C, where they differ by up to 0.23 eV, or 5% of its mean size."}}, "decomposition_in_the_gas": {"method": "Single points in Gaussian bases in our DFT code, on PBE0-D3(BJ) structures, for the single steps that a search with the learned potential OrbMol-v2 found likeliest. Saddles have transition-state theory's rates, and bonds that break without one a ceiling, from rejoining at every collision. The rates are for 10 Pa of the vapour in 100 Pa of N2, and are forward ones alone, so less is lost where the products rejoin. Surfaces, chains and routes of several steps aren't counted, and can be far faster. Against 5 measured rates of silanes' and aluminium alkyls' eliminations at high pressure, the rates were off by a mean factor of 18.1 in ωB97M-V, 19.8 in PBE0-D3(BJ) and 86.0 in r²SCAN-D4. As free-energy barriers, in ωB97M-V, 8 differences between them of over 0.2 eV (0.68 on average) were 29% off, and 100% had the right sign. So ωB97M-V missed our pass mark (tenfold, with differences under 50% off and 85% right in sign). No transition metal's rate was checked, nor the slowing at low pressure. These rates aren't in the simulation.", "NiCl2": {"fastest_at_400_°C": "NiCl2 → NiCl + Cl", "doubts": ["These are the rates of the route through single NiCl2 alone, and neither the vapour's rate nor a ceiling on it: at 300 °C it's mostly oligomers, which may decompose far faster by themselves."], "log10 of the calculated channels' forward rate per second at 200, 300 and 400 °C": {"ωB97M-V": [-29.8, -21.9, -16.8], "PBE0-D3(BJ)": [-31.4, -23.2, -17.9], "r²SCAN-D4": [-35.1, -26.2, -20.6], "ωB97M(2)": [-28.6, -20.9, -16.0], "CCSD(T)": [-32.5, -24.1, -18.7]}, "notes_on_the_results": {"doubts": ["The splitting of Ni2Cl4 isn't counted as decomposition. In ωB97M-V, under 0.1% of the formula units in 10 Pa are single NiCl2 at 100 °C, and 96.7% at 400 °C. The total lacks their reactions with each other, and the oligomers' own channels."]}}, "Al(C2H5)3": {"fastest_at_400_°C": "Al(C2H5)3 → AlH(C2H5)2 + C2H4", "log10 of the calculated channels' forward rate per second at 200, 300 and 400 °C": {"ωB97M-V": [-1.5, 1.0, 2.8], "PBE0-D3(BJ)": [-0.8, 1.6, 3.3], "r²SCAN-D4": [0.5, 2.6, 4.2], "ωB97M(2)": [-2.0, 0.6, 2.4], "CCSD(T)": [-1.8, 0.8, 2.6]}}}}, "simulated_growth": {"about": "Simulated every 25 °C. Growth is the metal's atoms a nm² in the last cycle, and counts from 0.15. It's unlimited, as in chemical vapour deposition, if it's over 30 or if a dose of the precursor by itself still deposits over a quarter as much after 200 to 1,900 s of it, on the shared steps, which lack any traps or routes that this cycle's add. That deposit may then still be changing, by tenfold or more. What one reactant deposits otherwise is named at about that share, and etching is a net loss of the metal. Such rates assume an endless supply of gas. Self-limited growth needn't be saturated, since the cycle may clear the residues that stop a reactant by itself. A window is where growth is self-limited, the metal's share of the deposit is within 9 at.% of the film's, the precursor doesn't go on depositing with its residues, and no foreign solid is named. One is named only if it's favoured at the end of every dose (in unlimited growth, of the precursor's), among the elements and the incomplete set of compounds, nearly all binary, that were calculated. The face also has to hold over one atom a nm² of each of its foreign elements, even if only in whole ligands, so a solid may be favoured within a window too. Of several, the one that gains most for each of its atoms is named, though another may be more stable. Wherever growth passed those tests as self-limited, up to five cycles were also run with the precursor's dose 100 times as long, and likewise with that of any co-reactant with Al or Zn. The precursor's part of a deposit is its metal, and that co-reactant's is all the rest. Unless that part was then under 4.5 atoms a nm², or under 7.5 times the usual growth, whole runs followed with the dose 10 and 100 times as long, and one that swings gives its mean. A rise from one length to the next is steep if each usual dose's length adds over 0.15 atoms a nm², and over a quarter of the usual growth. Growth doesn't count as self-limited where that part passes 45 atoms a nm² (80 for the precursor on a metal, with a co-reactant of Si or B, or with one of Al or Zn where the precursor alone deposits under 0.15) with or after a steep rise, even if it then levels off. Where the hundredfold dose gave under 45, but over 13.5 and over 22.5 times the usual growth, a dose 1,000 times as long was run too, which counts only if its own rise is steep. All those runs start from the clean face, which a longer dose can poison sooner, so a rise can be missed. The amounts are given up to 400 °C, and not for the further runs. All four functionals put every checked deposition from a halide, a carbonyl or RuO4 too far uphill, by about half of its enthalpy's mean size, so a lack of growth, or etching, may be false even where they agree.", "doubt": "For this halide the functionals may err downhill. rev-vdW-DF2's enthalpy of NiCl2(g) → Ni(s) + Cl2(g) at 25 °C is 0.29 eV, 63% under CCSD(T)'s 0.78 (which uses the metal's measured sublimation), and optB88-vdW's is near it. So their growth, above all by the precursor alone, may be false or begin too cold. Any metal from the precursor by itself grows at this compound face's rates, though it would soon cover the face, so such growth may be false. In rev-vdW-DF2 NiCl2's dose is over 10,000 times its vapour pressure at 50 to 275 °C, so it would probably just condense there. The model doesn't let it, so any growth there may be false. Growth counts as self-limited at 500 °C in optB88-vdW, but may not be saturated, since at up to 100 K less the deposit rises steeply with a longer dose. In rev-vdW-DF2 at 250 to 400 °C a dose converts or removes nearly all of the main solid in the one layer within reach, so with a deeper reach it might go on.", "rev-vdW-DF2": {"outcomes": {"50 to 225 °C": "self-limited growth, off the film's composition, with solid C favoured", "250 °C": "self-limited growth, off the film's composition, with solid C favoured; a dose converts or removes nearly all of the main solid within reach, so the amounts may depend on that assumed depth", "275 to 350 °C": "self-limited growth, with solid C favoured; a dose converts or removes nearly all of the main solid within reach, so the amounts may depend on that assumed depth", "375 to 425 °C": "self-limited growth, off the film's composition, with solid C favoured; a dose converts or removes nearly all of the main solid within reach, so the amounts may depend on that assumed depth", "450 °C": "growth, off the film's composition, with solid C favoured; a dose converts or removes nearly all of the main solid within reach, so the amounts may depend on that assumed depth; the co-reactant by itself, from the clean face, goes on depositing its own metal", "475 to 650 °C": "unlimited growth, off the film's composition, with solid C favoured; a dose converts or removes nearly all of the main solid within reach, so the amounts may depend on that assumed depth; the co-reactant by itself, from the clean face, goes on depositing its own metal"}, "°C": [100, 150, 200, 250, 300, 350, 400], "Ni in a cycle": [6.0, 5.2, 7.1, 6.6, 11, 13, 21], "Al in a cycle": [0, 0, 0.18, 4.0, 12, 17, 31], "Ni from the precursor alone": [0, 0, 0.011, 0, 0.043, 0.23, 1.2], "atoms from Al(C2H5)3 alone, in one dose after a long exposure of the clean face": [0, 0, 0.011, 0.024, 0.13, 0.61, 2.4], "atoms a nm² in a cycle with longer doses of Al(C2H5)3": {"350 °C": {"times as long": [1, 10, 100], "Ni": [13, 26, 29], "Al": [17, 43, 110]}, "375 °C": {"times as long": [1, 10, 100], "Ni": [15, 26, 30], "Al": [22, 52, 170]}, "400 °C": {"times as long": [1, 10, 100], "Ni": [21, 28, 32], "Al": [31, 69, 290]}}}, "r²SCAN+rVV10": {"outcomes": {"50 to 350 °C": "self-limited growth, off the film's composition, with solid C favoured", "375 °C": "self-limited growth, off the film's composition, with solid C favoured; a dose converts or removes nearly all of the main solid within reach, so the amounts may depend on that assumed depth", "400 to 475 °C": "self-limited growth, with solid C favoured; a dose converts or removes nearly all of the main solid within reach, so the amounts may depend on that assumed depth", "500 °C": "unlimited growth, with solid C favoured; a dose converts or removes nearly all of the main solid within reach, so the amounts may depend on that assumed depth", "525 to 550 °C": "unlimited growth, off the film's composition, with solid C favoured; a dose converts or removes nearly all of the main solid within reach, so the amounts may depend on that assumed depth", "575 to 650 °C": "unlimited growth, off the film's composition, with solid C favoured; a dose converts or removes nearly all of the main solid within reach, so the amounts may depend on that assumed depth; the co-reactant by itself, from the clean face, goes on depositing its own metal"}, "°C": [100, 150, 200, 250, 300, 350, 400], "Ni in a cycle": [6.1, 4.5, 6.6, 6.6, 6.6, 6.6, 8.1], "Al in a cycle": [0, 0, 0, 0.052, 0.63, 2.1, 5.8], "Ni from the precursor alone": [0, 0, 0.022, 0, 0, 0.0058, 0], "atoms from Al(C2H5)3 alone, in one dose after a long exposure of the clean face": [0, 0, 0, 0, 0.012, 0.03, 0.14]}, "optB88-vdW": {"outcomes": {"50 to 325 °C": "self-limited growth, off the film's composition, with solid C favoured", "350 °C": "self-limited growth, off the film's composition, with solid C favoured; a dose converts or removes nearly all of the main solid within reach, so the amounts may depend on that assumed depth", "375 to 450 °C": "self-limited growth, with solid C favoured; a dose converts or removes nearly all of the main solid within reach, so the amounts may depend on that assumed depth", "475 °C": "growth, off the film's composition, with solid C favoured; a dose converts or removes nearly all of the main solid within reach, so the amounts may depend on that assumed depth; the deposit rises steeply with a longer dose of Al(C2H5)3, to several layers", "500 °C": "self-limited growth, off the film's composition, with solid C favoured; a dose converts or removes nearly all of the main solid within reach, so the amounts may depend on that assumed depth", "525 to 550 °C": "unlimited growth, off the film's composition, with solid C favoured; a dose converts or removes nearly all of the main solid within reach, so the amounts may depend on that assumed depth", "575 to 650 °C": "unlimited growth, off the film's composition, with solid C favoured; a dose converts or removes nearly all of the main solid within reach, so the amounts may depend on that assumed depth; the co-reactant by itself, from the clean face, goes on depositing its own metal"}, "°C": [100, 150, 200, 250, 300, 350, 400], "Ni in a cycle": [6.1, 4.7, 6.3, 5.3, 5.2, 5.2, 8.4], "Al in a cycle": [0, 0, 0.14, 0.86, 0.75, 2.8, 8.5], "Ni from the precursor alone": [0, 0.0053, 0, 0, 0.027, 0.13, 0.62], "atoms from Al(C2H5)3 alone, in one dose after a long exposure of the clean face": [0, 0, 0.0062, 0.019, 0, 0.025, 0.13]}, "RPBE": {"outcomes": {"50 °C": "no growth of NiAl, with solid AlCl3 favoured", "75 to 350 °C": "no growth of NiAl", "375 to 525 °C": "no growth of NiAl, with solid C favoured", "550 to 575 °C": "self-limited growth, off the film's composition, with solid C favoured", "600 °C": "unlimited growth, off the film's composition, with solid C favoured", "625 to 650 °C": "unlimited growth, off the film's composition, with solid C favoured; the co-reactant by itself, from the clean face, goes on depositing its own metal"}, "°C": [100, 150, 200, 250, 300, 350, 400], "Ni in a cycle": [0, 0, 0, 0, 0, 0.031, 0.041], "Al in a cycle": [0, 0, 0, 0, 0, -0.0093, 0], "Ni from the precursor alone": [0, 0, 0.021, 0, -0.0073, 0, 0], "still_changing_in_the_last_cycle": "200, 325 and 475 °C", "earlier_cycles_that_did_grow_where_the_last_doesn't,_if_ten_or_more": {"400 °C": 28}, "at_400_°C_where_the_cycles_give_no_growth": {"left_on_each_nm2": {"Ni*": 5.0, "C2*": 0.94, "C*": 0.071}, "most_limiting_step": "Al(C2H5)3* → Al(C2H5)2* + C2H5*, in the dose and purge of Al(C2H5)3. Its barrier on the bare face is 0.26 eV. Made ten times faster both ways, it raises the growth a few cycles later from 0.041 to 0.28, the most of 12 tried that pile up no residue. Over the last 20 of 200 more cycles the mean growth is 0.14 with that haste, and 0.041 without."}}, "rev-vdW-DF2, if every adsorbate crowds every other": {"50 °C": "no growth of NiAl, with solid AlCl3 favoured", "75 to 300 °C": "no growth of NiAl", "325 °C": "no growth of NiAl, with solid C favoured", "350 °C": "self-limited growth, off the film's composition, with solid C favoured; a dose converts or removes nearly all of the main solid within reach, so the amounts may depend on that assumed depth", "375 to 450 °C": "self-limited growth, off the film's composition; a dose converts or removes nearly all of the main solid within reach, so the amounts may depend on that assumed depth", "475 to 625 °C": "unlimited growth, off the film's composition, with solid C favoured; a dose converts or removes nearly all of the main solid within reach, so the amounts may depend on that assumed depth", "650 °C": "unlimited growth, with solid C favoured; a dose converts or removes nearly all of the main solid within reach, so the amounts may depend on that assumed depth"}, "rev-vdW-DF2, if a metal atom can join or leave the film with one halogen, as at a kink": {"50 to 225 °C": "self-limited growth, off the film's composition, with solid C favoured", "250 °C": "self-limited growth, off the film's composition, with solid C favoured; a dose converts or removes nearly all of the main solid within reach, so the amounts may depend on that assumed depth", "275 to 350 °C": "self-limited growth, with solid C favoured; a dose converts or removes nearly all of the main solid within reach, so the amounts may depend on that assumed depth", "375 to 450 °C": "unlimited growth, off the film's composition, with solid C favoured; a dose converts or removes nearly all of the main solid within reach, so the amounts may depend on that assumed depth", "475 to 650 °C": "unlimited growth, off the film's composition, with solid C favoured; a dose converts or removes nearly all of the main solid within reach, so the amounts may depend on that assumed depth; the co-reactant by itself, from the clean face, goes on depositing its own metal"}}, "one_simulated_cycle": {"about": "Cycle 38 of rev-vdW-DF2's simulation at 225 °C, on each nm². Only the largest amounts are given.", "doses": [{"dose": "NiCl2", "gases_given_off_less_taken_up": {"NiCl2(g)": -3.1, "[NiCl2]2(g)": -1.9, "AlCl3(g)": 0.83, "Al(C2H5)2Cl(g)": 0.78, "Al(C2H5)3(g)": 0.026, "HCl(g)": 0.0081}, "left_after_its_purge": {"Cl*": 5.0, "C2*": 4.3, "Ni*": 0.63}, "change_in_solids": {"Ni(s)": 6.8}}, {"dose": "Al(C2H5)3", "gases_given_off_less_taken_up": {"Al(C2H5)3(g)": -10, "C2H4(g)": 10, "H2(g)": 8.1, "Al(C2H5)2Cl(g)": 5.0, "C2H6(g)": 3.4, "C2H2(g)": 3.1}, "left_after_its_purge": {"Al(C2H5)*": 4.3, "C2*": 4.3, "Ni*": 0.63}, "change_in_solids": {"Ni(s)": -3.0, "Ni3Al(s)": 1.0}}]}, "simulated_window_up_to_400_°C": {"rev-vdW-DF2": "none", "r²SCAN+rVV10": "none", "optB88-vdW": "none", "RPBE": "none", "agreement": "No functional has one.", "rev-vdW-DF2, if every adsorbate crowds every other": "none", "rev-vdW-DF2, if a metal atom can join or leave the film with one halogen, as at a kink": "none", "self-limited growth, without the window's other conditions": {"rev-vdW-DF2": "50 to 400 °C", "r²SCAN+rVV10": "50 to 400 °C", "optB88-vdW": "50 to 400 °C", "RPBE": "none"}}}